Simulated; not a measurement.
{"formula": "Y2Co3NiP4", "space_group": "P-4m2", "property": "magnetic ground state among collinear orders", "method": {"name": "r²SCAN", "program": "dft", "known_error": "On metals of V to Ni other than oxides and halides in our tests, it told rightly whether a magnet has a net moment or is an antiferromagnet in 82 of 96, made strong magnets' net moments 14% too large on average, and gave moments to 13 of 22 that have no magnetic order. Its competing phases and elements may have used any of our builds. Put on one zero, their energies agreed within 0.13 meV per atom in nine of ten, but about one magnetic run in fifty ended in another state."}, "notes": ["The moments are spins alone, and a site's is that within a sphere whose radius is about 0.4 of its atom's shortest bond.", "A label such as Co1 counts that element's sites, in the structure's order.", "r²SCAN puts the magnetic metals Cr, Fe and Co too low in energy beside many of their compounds, so one that has been made can seem unstable, most of all where that element is among its competing phases.", "Plain r²SCAN's moments in the antiferromagnetic metals that we tested were about right where the measured ones are large, but 1 to 2 μB too high where those are about 2 μB or less. Plain r²SCAN also gives moments, small or large, to many metals that have no magnetic order."], "caution": "Some of these results are doubtful; see the notes after them.", "structure": {"cell": {"a": 3.913, "c": 9.052}, "sites": [["Y", "2g", 0, 0.5, 0.2559], ["Co", "1a", 0, 0, 0], ["Co", "2g", 0, 0.5, 0.6116], ["Ni", "1b", 0.5, 0.5, 0], ["P", "1c", 0.5, 0.5, 0.5], ["P", "1d", 0, 0, 0.5], ["P", "2g", 0, 0.5, 0.8612]], "relaxed_in": "r²SCAN", "starting_structure": "a calculated one from the Alexandria database"}, "values": {"magnetic_order": "antiferromagnetic", "kind_of_order_is_decided_in_this_method": true, "net_moment_μB_per_formula_unit": 0.0, "site_moments_μB": {"Co1": [1.17, -1.17], "Ni": [0.31, -0.31]}, "list_of_orders": [{"order": "the ground state's order (spins opposed in none of the Co1–Co1 pairs at 3.91 Å and all at 9.05 Å)", "energy_meV_per_magnetic_atom": -2.9}, {"order": "spins opposed in none of the Co1–Co1 pairs at 3.91 Å and half at 9.05 Å", "energy_meV_per_magnetic_atom": -2.2}, {"order": "parallel spins", "energy_meV_per_magnetic_atom": 0}, {"order": "spins opposed in all of the Co1–Co1 pairs at 3.91 Å and all at 9.05 Å", "energy_meV_per_magnetic_atom": 42}]}, "ground_state": {"method": "r²SCAN", "program": "dft", "energy_above_hull_meV_per_atom": 22}, "notes_on_the_results": {"notes": ["By their coarse meshes of k-points, the list's energies can be several meV off.", "Spins are parallel out to 8.75 Å, and opposed in all of the Co1–Co1 pairs at 9.05 Å and in all at 9.86 Å. The spins form alternating (001) layers, 9.1 Å apart.", "This is the lowest state found from ten collinear starts. The list's distances and energies, per magnetic atom, are from rougher runs with fewer k-points, on the structure relaxed from parallel spins. With the full k-points, and relaxed only where that promised a gain, this state lies 4.8 meV per magnetic atom below parallel spins. Relaxing this order promised next to no gain, so its structure is the one to which the parallel start relaxed. The list leaves out further states, from +44 up. The atoms that count as magnetic here are 1/3 of the Co."]}}